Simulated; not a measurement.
{"formula": "BaRuP", "space_group": "P4/nmm", "property": "one free layer's structure and bands, and the energy to peel it off the crystal", "method": {"name": "r²SCAN+rVV10", "program": "dft", "known_error": "Layers with moments or a Hubbard U are all but untested against measurement, and in our tests of r²SCAN+rVV10 on others its exfoliation energies lay within the wide scatter of measurements for three crystals and 35% under the one measurement for a fourth, and of gapless layers only graphene has been compared, whose work function it put 0.3 eV too low."}, "notes": ["Those differ slightly, which adds to the error of any difference between the runs, and can by itself fail a check.", "The layer's values leave out spin–orbit coupling.", "r²SCAN can give a metal moments that the real one lacks, so the layer's may be false, and so may the bands that it has with them.", "The layer was relaxed with about 14 Å of vacuum between its images, keeping its symmetry, and wasn't tested for distortions or unstable vibrations. Its cell is converged to about 0.3% by its stress, with any steps made between relaxations in fixed cells.", "The space group and the ground state are the bulk crystal's, as are the sizes of the errors in the later notes, though their warnings about the method hold for the layer too."], "caution": "Some of these results are doubtful; see the notes after them.", "values": {"exfoliation_energy_meV_per_Å2": 43.1, "exfoliation_energy_meV_per_atom": 117, "layer_band_gap_eV": 0.0, "layer_states_at_fermi_level_per_eV_per_atom": 0.51, "layer_work_function_eV": 2.96, "layer_magnetic_order": "ferromagnetic", "layer_net_moment_μB_per_formula_unit": 0.64, "layer_thickness_between_outermost_nuclei_Å": 5.54, "layer_strain_when_freed_percent": 0.2, "layer_spacing_in_the_crystal_Å": 9.89, "shortest_contact_between_layers_Å": 5.09}, "structure": {"free_layer": {"layer_group_in_its_standard_setting": "p4/nmm", "cell": {"a": 4.048, "b": 4.048, "gamma": 90.0}, "columns": ["element", "x", "y", "height_Å"], "atoms": [["Ba", 0.5, 0.5, -2.771], ["Ba", 0.0, 0.0, 2.771], ["Ru", 0.0, 0.5, 0.0], ["Ru", 0.5, 0.0, 0.0], ["P", 0.0, 0.0, -1.155], ["P", 0.5, 0.5, 1.155]], "relaxed_in": "r²SCAN+rVV10"}, "bulk_crystal": {"origin_choice": 2, "cell": {"a": 4.042, "c": 9.889}, "sites": [["Ba", "2c", 0.25, 0.25, 0.2871], ["Ru", "2a", 0.75, 0.25, 0], ["P", "2c", 0.25, 0.25, 0.8833]], "relaxed_in": "r²SCAN+rVV10", "starting_structure": "a calculated one, made by putting other elements into a structure from the Materials Project or the Crystallography Open Database and relaxing it with the learned potential PET-OMat"}}, "ground_state": {"method": "r²SCAN+rVV10", "program": "dft", "energy_above_hull_meV_per_atom": 0, "magnetic_order": "none"}, "notes_on_the_results": {"notes": ["Unlike the crystal, the free layer has moments, from a start with parallel spins, which alone was tried.", "The shortest contact between the crystal's layers is Ba–Ba, which may be partly a chemical bond, unlike those in the van der Waals crystals of our tests."]}, "run_times": {"this_property": ["r²SCAN+rVV10 single point, 2 runs (6 atoms, 1,372 k-points): 10 to 16 s each on 16 vCPUs (AMD EPYC).", "r²SCAN+rVV10 single point, 4 runs (6 atoms, 196 k-points, cell with vacuum): from 18 s to 73 s (spin-polarised) on 4 vCPUs (AMD EPYC), summing to 3.3 min.", "r²SCAN+rVV10 relaxation in a fixed cell, 3 runs (6 atoms, 196 k-points, spin-polarised, cell with vacuum): from 41 s (3 steps) to 54 s (4 steps) on 16 vCPUs (AMD EPYC), summing to 2.5 min.", "r²SCAN+rVV10 single point with band energies (6 atoms, 196 k-points, bands at 96 k-points, spin-polarised, cell with vacuum): 22 s on 16 vCPUs (AMD EPYC).", "Together these used 65 vCPU-minutes."]}}